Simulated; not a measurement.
{"film": "amorphous InGaZnO₄", "defect": "an oxygen vacancy", "method": "Plane-wave PAW DFT in VASP 6.6.1, with the potentials In_d, Ga_d_GW, Zn, O and H, at 450 eV, in a periodic amorphous cell of about 72 metal atoms, made self-consistent at the one k-point (¼, ¼, ¼). Each run begins with a rough one in PBEsol, which in a charged cell gives a BRMIX warning, as it starts from neutral atoms. Every run is a single point at a structure that r²SCAN relaxed in our DFT code, in a cell that a learned potential had quenched. A defect's structure is a minimum from a search about one site. It needn't be the lowest there, nor its charge the stable one. The cell has one defect for about 100 O, and a uniform background cancels any charge. Its O are matched to the perfect film's by the least movement, which also names any vacant site, and a distance from the defect is from the nearest of that site and its H. r²SCAN and LAK are meta-GGAs, and HSE06 is a screened hybrid. A shift is a core electron's binding energy, as XPS sees it, less its element's mean in the perfect cell. An initial-state shift has no hole, and is that of the depth of r²SCAN's 1s level, for the metals too. A shift with the hole comes from the cost in total energy of taking an electron from one atom's O 1s, In 3d, Ga 2p or Zn 2p shell and out of the cell, while the valence electrons relax, without spin, and the atoms and the other core electrons are held. That cost less the 1s level's depth is set against its mean over eight O, or two atoms of that metal, drawn at random from the perfect cell, and the difference is added to the initial-state shift. A defect's cell is aligned with the perfect one on the levels of the half of the atoms that lie furthest from the defect. The atoms described are any hydroxyl's O, the nearest metal to any H on metal and, where electrons are trapped, the nearby metal or pair of metals whose spheres gain most s electrons in r²SCAN. Beside an H, those must also match the metals that hold the electrons in our DFT code. If that leaves no O or no metal, the most changed one is added, which is that within 4 Å whose 1s level the defect moves most, up or down. In, Ga and Zn count as bonded to O within 2.65, 2.35 and 2.5 Å, and to H within 2.45, 2.2 and 2.25, and H to O within 1.3.", "film's_making": "The film is modelled by 8 cubic, periodic and stoichiometric cells of 168 atoms, with no surface and no hydrogen of their own. A learned potential cooled each from a melt, at 10 K/ps from 1,900 to 700 K, at no pressure. r²SCAN relaxed the cells to zero pressure, though a cube keeps a shear stress of about 1 GPa, and aged them: it put a vacancy (neutral, and +2) or a proton at each O, or a hydride beside each metal atom, relaxed, undid that and relaxed again, and kept any form that was over 0.04 eV lower with no O–O or metal–metal bond. A wider search can still find lower ones. A sputtered or ALD film isn't made so, and its structure may differ.", "known_errors": "An initial-state shift can have the wrong sign beside a defect: in our first 450 or so defects, r²SCAN's hole added 0.4 to 1.0 eV at a hydroxyl, and took 0.3 to 1.0 eV from a metal with trapped electrons, 0.2 ± 0.1 from a hydride's metal and 0.1 ± 0.2 from an O beside a vacancy. Beside a charged defect that was alone, with no free carriers, the shifts would be roughly 0.2 eV higher for each positive charge and lower for each negative one, which can be 100% of them, and that isn't added. The few drawn atoms leave the zero of the shifts with a hole unsure by about 0.04 eV, or 8% of a shift of 0.5 eV. In five defects' cells, a cutoff of 600 eV or four k-points moved r²SCAN's shifts by at most 0.01 eV, or 2% of their mean size. Between gases, such shifts were within about 5% of those of PySCF with all electrons, though each metal had only two or three gases. No larger cell was tried, and no second code has repeated a film.", "lab_check": "Against hydroxyls' measured O 1s shifts in eight crystalline hydroxides and oxyhydroxides, r²SCAN's were 14% (0.16 eV) off on average, mostly too small, which passes our bar of 25%. LAK's and HSE06's were 12% off. In amorphous InGaZnO₄, ZnGa₂O₄ and ZnAl₂O₄, seven separations of O 1s from a metal's line, less the same in that metal's own oxide, were 92% (0.23 eV) off in r²SCAN, which misses that bar, though the sources themselves scatter by 0.1 to 0.3 eV. The shifts of metal–metal bonds in GaSe and InSe had the right sign and were 33% too small, but are too few for a test. No shift at a vacancy or a hydride was checked.", "series": "XPS shifts: oxygen vacancies in amorphous InGaZnO₄", "cell": {"name": "cell 4, site 102", "atoms_with_no_defect": "In24 Ga24 Zn24 O96", "side_Å": 12.96, "film's_density_g/cm³": 5.84}, "charge": "0", "metals_about_the_vacant_site_in_the_perfect_film": "Ga2Zn2", "atoms_within_4_Å_of_the_defect_or_described_below,_by_their_numbers_in_this_cell,_xyz_in_Å": "the vacant site: 0.00 0.00 0.00; Ga 24: 0.75 -1.19 -0.15; Zn 52: 0.28 0.96 -1.30; Zn 49: -1.95 0.64 0.98; O 99: -0.28 -2.05 1.19; Ga 30: 1.05 0.40 2.13; O 124: -0.56 1.33 1.99; O 123: 2.09 -0.75 1.12; O 81: 1.62 2.45 -1.27; O 76: 1.73 -2.38 -1.27; O 72: -0.97 2.01 -2.40; O 126: -3.11 1.07 -0.37; Zn 69: 0.36 -2.07 -2.76; O 103: 0.29 -0.22 -3.51; O 115: -3.17 -0.84 1.44; O 89: -1.21 -2.74 -1.97; Zn 68: -2.14 -2.49 1.53; O 134: 2.22 1.78 2.30; O 85: 0.86 -0.49 3.77", "atoms": [{"line": "O 1s of atom 124", "is": "the most changed O within 4 Å", "neighbours_(and_how_many_O_each_metal_has)": "Zn at 1.86 Å (3 O), Ga at 1.87 Å (4 O), Ga at 1.91 Å (4 O)", "from_the_defect_Å": 2.46, "in_the_perfect_film": "Ga at 1.85 Å (4 O), Ga at 1.92 Å (5 O), Zn at 1.93 Å (4 O)", "moved_from_there_Å": 0.25, "initial-state_shift_in_r²SCAN_eV": 0.87, "of_which_the_change_from_the_perfect_film_eV": 0.63, "shift_with_the_hole_eV": {"r²SCAN": 0.96, "LAK": 0.95, "HSE06": 0.99}}, {"line": "Zn 2p of atom 52", "is": "a metal with a share of the trapped electrons", "neighbours": "O at 1.96 and 2.00 Å; nearest metal Ga at 2.49 Å", "from_the_defect_Å": 1.65, "in_the_perfect_film": "O at 1.94, 1.95, 1.96 and 2.06 Å; nearest metal Ga at 3.07 Å", "moved_from_there_Å": 0.29, "s_electrons_gained_in_r²SCAN": 0.11, "initial-state_shift_in_r²SCAN_eV": 0.91, "of_which_the_change_from_the_perfect_film_eV": 0.87, "shift_with_the_hole_eV": {"r²SCAN": 0.29, "LAK": 0.26, "HSE06": 0.26}}, {"line": "Ga 2p of atom 24", "is": "a metal with a share of the trapped electrons", "neighbours": "O at 1.90, 1.90 and 1.91 Å; nearest metal Zn at 2.49 Å", "from_the_defect_Å": 1.42, "in_the_perfect_film": "O at 1.83, 1.84, 1.84 and 1.88 Å; nearest metal Ga at 2.77 Å", "moved_from_there_Å": 0.54, "s_electrons_gained_in_r²SCAN": 0.08, "initial-state_shift_in_r²SCAN_eV": 0.08, "of_which_the_change_from_the_perfect_film_eV": -0.06, "shift_with_the_hole_eV": {"r²SCAN": -0.36, "LAK": -0.4, "HSE06": -0.38}}], "other_atoms_within_4_Å": {"columns": "the atom (and its neighbours), its distance from the defect in Å, its initial-state shift in r²SCAN, and the change in that from the perfect film, in eV", "rows": ["Zn 49 (3 O, was 4 O) 2.28 0.76 0.82", "O 99 (GaZn2) 2.39 -0.07 -0.45", "Ga 30 (4 O, was 5 O) 2.41 0.26 0.12", "O 123 (Ga2Zn) 2.49 0.10 0.18", "O 81 (GaZn2) 3.20 0.07 -0.07", "O 76 (InGaZn2) 3.21 0.35 -0.23", "O 72 (InGaZn2) 3.28 0.08 -0.05", "O 126 (In2Zn) 3.31 -0.55 0.23", "Zn 69 (4 O) 3.47 0.07 -0.05", "O 103 (Ga2Zn2, was GaZn2) 3.53 0.40 0.03", "O 115 (In2Zn2) 3.58 0.09 0.03", "O 89 (InZn2) 3.58 -0.70 -0.13", "Zn 68 (4 O) 3.62 -0.08 -0.09", "O 134 (InGaZn) 3.66 0.08 -0.01", "O 85 (Ga2Zn) 3.89 0.42 0.05"]}, "initial-state_shifts_in_r²SCAN_of_the_cell's_95_O": {"mean_change_from_the_perfect_film_of_the_12_within_4_Å_eV": 0.02, "greatest_eV": {"here": 1.13, "at_the_same_sites_in_the_perfect_film": 1.13}, "number_over_+0.8_eV": {"here": 3, "at_the_same_sites_in_the_perfect_film": 1}}, "mean_seconds_for_one_hole_on_16_vCPUs,_with_the_last_two_starting_from_r²SCAN's_orbitals": {"the start in PBEsol": 398, "r²SCAN": 530, "LAK": 718, "HSE06": 3333}, "run_times": ["r²SCAN ground state, with core levels and field gradients, in VASP, 2 runs (167 to 168 atoms): 859 to 1,881 s each on 16 vCPUs (Intel Xeon).", "single points with a core hole in r²SCAN, then LAK, then HSE06, in VASP, 3 runs (167 atoms): 3,337 to 6,560 s each on 16 vCPUs (AMD EPYC, Intel Xeon).", "LAK ground state, with core levels and field gradients, in VASP (167 atoms): 734 s on 16 vCPUs (Intel Xeon).", "HSE06 ground state, with core levels and field gradients, in VASP (167 atoms): 2,560 s on 16 vCPUs (AMD EPYC)."]}